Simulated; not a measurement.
{"series": "Capture at the levels of La_Zr–v_O in Hf₀.₅Zr₀.₅O₂ in hafnia's polar orthorhombic form, with Hf and Zr in alternate (001) planes", "what_changes": "the charge", "about": "These values are gathered from the members' own records, and the series may have further members that aren't given here. A pair of members is compared in the methods that have both. The methods disagree on it if two put it in opposite orders, each by more than any stated margin, and it's otherwise too close to tell if one is within that margin. Signs are counted likewise. A percentage is null where the mean size is within the margin. Agreement between methods doesn't show that they're right.", "quantities": [{"quantity": "the level above the valence band, in eV", "methods_and_checks": ["DFT, in supercells of 120 to 224 sites, with the screened hybrid HSE06, r²SCAN with 1/ε∞ of exact exchange (DD-r²SCAN), the middle-range hybrid HISS and plain r²SCAN. Each has its own band edges and its own curves, along the line between the two charges' minima. A small v is a vacancy. HSE06's levels passed their lab check, missing 55 measured ones, mostly in Si, Ge and GaN, by 0.13 eV on average (10% of the gap), while HISS's and r²SCAN's failed it. HSE06's differences within a host missed by 0.14 eV, nearly their own mean size, its only three in oxides were about 0.4 eV too shallow, and no gate oxide or silicon nitride was checked."], "members": [{"member": "(+2/+1)", "note": "It lies on site 1 of O's 4 kinds (1 Hf and 2 Zr at a mean 2.11 Å in the crystal). Its own record has further notes. It's outside the gap in r²SCAN.", "HSE06": 0.45, "DD-r²SCAN": 0.79, "HISS": 0.86, "r²SCAN": -0.13}, {"member": "(+1/0)", "note": "It lies on site 1 of O's 4 kinds (1 Hf and 2 Zr at a mean 2.11 Å in the crystal).", "HSE06": 3.94, "DD-r²SCAN": 4.28, "HISS": 4.56, "r²SCAN": 3.15}, {"member": "(0/-1)", "note": "It lies on site 1 of O's 4 kinds (1 Hf and 2 Zr at a mean 2.11 Å in the crystal).", "HSE06": 4.56, "DD-r²SCAN": 5.0, "HISS": 5.23, "r²SCAN": 3.8}, {"member": "(-1/-2)", "note": "It lies on site 1 of O's 4 kinds (1 Hf and 2 Zr at a mean 2.11 Å in the crystal). -2 is never the stable charge.", "HSE06": 5.25, "DD-r²SCAN": 5.65, "HISS": 6.0, "r²SCAN": 4.39}, {"member": "(-2/-3)", "note": "It lies on site 1 of O's 4 kinds (1 Hf and 2 Zr at a mean 2.11 Å in the crystal). -2 is never the stable charge.", "HSE06": 5.18, "DD-r²SCAN": 5.65, "HISS": 5.96, "r²SCAN": 4.39}], "agreement": {"margin": 0.03, "all methods": {"on_each_member's_sign": {"agree": 4}, "on_each_pair's_order": {"agree": 9, "disagree": 0}}, "DD-r²SCAN against HSE06": {"on_each_member's_sign": {"agree": 5, "disagree": 0}, "on_each_pair's_order": {"agree": 9, "disagree": 0}, "mean_difference": 0.398, "mean_absolute_difference_as_percent_of_the_mean_size": 10.3, "mean_absolute_difference_in_changes_between_members_as_percent_of_their_mean_size": 3.3}, "HISS against HSE06": {"on_each_member's_sign": {"agree": 5, "disagree": 0}, "on_each_pair's_order": {"agree": 10, "disagree": 0}, "mean_difference": 0.646, "mean_absolute_difference_as_percent_of_the_mean_size": 16.7, "mean_absolute_difference_in_changes_between_members_as_percent_of_their_mean_size": 8.0}, "r²SCAN against HSE06": {"on_each_member's_sign": {"agree": 4}, "on_each_pair's_order": {"agree": 9, "disagree": 0}, "mean_difference": -0.756, "mean_absolute_difference_as_percent_of_the_mean_size": 19.5, "mean_absolute_difference_in_changes_between_members_as_percent_of_their_mean_size": 5.4}}}, {"quantity": "the mean of the two charges' relaxation energies, in eV", "methods_and_checks": ["DFT, in supercells of 120 to 224 sites, with the screened hybrid HSE06, r²SCAN with 1/ε∞ of exact exchange (DD-r²SCAN), the middle-range hybrid HISS and plain r²SCAN. Each has its own band edges and its own curves, along the line between the two charges' minima. A small v is a vacancy. These missed their lab check: 20 in HSE06, mostly in GaN, were too large by 0.17 eV on average (53% of their mean), as an offset and not a factor, though changes within a host were good to 28%."], "members": [{"member": "(+2/+1)", "note": "It lies on site 1 of O's 4 kinds (1 Hf and 2 Zr at a mean 2.11 Å in the crystal). Its own record has further notes. HSE06's, DD-r²SCAN's, HISS's and r²SCAN's rest on an extended curve.", "HSE06": 1.26, "DD-r²SCAN": 1.29, "HISS": 1.41}, {"member": "(+1/0)", "note": "It lies on site 1 of O's 4 kinds (1 Hf and 2 Zr at a mean 2.11 Å in the crystal).", "HSE06": 1.11, "DD-r²SCAN": 1.15, "HISS": 1.2, "r²SCAN": 1.05}, {"member": "(0/-1)", "note": "It lies on site 1 of O's 4 kinds (1 Hf and 2 Zr at a mean 2.11 Å in the crystal).", "HSE06": 0.83, "DD-r²SCAN": 0.85, "HISS": 0.9, "r²SCAN": 0.74}, {"member": "(-1/-2)", "note": "It lies on site 1 of O's 4 kinds (1 Hf and 2 Zr at a mean 2.11 Å in the crystal). -2 is never the stable charge. r²SCAN's rests on an extended curve.", "HSE06": 0.8, "DD-r²SCAN": 0.85, "HISS": 0.88, "r²SCAN": 0.73}, {"member": "(-2/-3)", "note": "It lies on site 1 of O's 4 kinds (1 Hf and 2 Zr at a mean 2.11 Å in the crystal). -2 is never the stable charge.", "HSE06": 0.77, "DD-r²SCAN": 0.79, "HISS": 0.82, "r²SCAN": 0.69}]}, {"quantity": "the classical barrier to capturing an electron, in eV, where the level is in the gap and the curves give one under 2.5", "methods_and_checks": ["DFT, in supercells of 120 to 224 sites, with the screened hybrid HSE06, r²SCAN with 1/ε∞ of exact exchange (DD-r²SCAN), the middle-range hybrid HISS and plain r²SCAN. Each has its own band edges and its own curves, along the line between the two charges' minima. A small v is a vacancy. These missed their lab check: half of 16 in HSE06 were 0.12 to 2.3 eV where the measured activation energy is under 0.09, so a high one doesn't show that the real capture is slow."], "members": [{"member": "(+2/+1)", "note": "It lies on site 1 of O's 4 kinds (1 Hf and 2 Zr at a mean 2.11 Å in the crystal). Its own record has further notes."}, {"member": "(+1/0)", "note": "It lies on site 1 of O's 4 kinds (1 Hf and 2 Zr at a mean 2.11 Å in the crystal). HSE06's and r²SCAN's rest on an extended curve.", "HSE06": 0.07, "r²SCAN": 0.02}, {"member": "(0/-1)", "note": "It lies on site 1 of O's 4 kinds (1 Hf and 2 Zr at a mean 2.11 Å in the crystal).", "HSE06": 0.02, "DD-r²SCAN": 0.09, "HISS": 0.05, "r²SCAN": 0.0}, {"member": "(-1/-2)", "note": "It lies on site 1 of O's 4 kinds (1 Hf and 2 Zr at a mean 2.11 Å in the crystal). -2 is never the stable charge. r²SCAN's rests on an extended curve.", "HSE06": 0.05, "DD-r²SCAN": 0.0, "HISS": 0.04}, {"member": "(-2/-3)", "note": "It lies on site 1 of O's 4 kinds (1 Hf and 2 Zr at a mean 2.11 Å in the crystal). -2 is never the stable charge.", "HSE06": 0.03, "DD-r²SCAN": 0.0, "HISS": 0.02}]}, {"quantity": "the classical barrier to capturing a hole, in eV, where the level is in the gap and the curves give one under 2.5", "methods_and_checks": ["DFT, in supercells of 120 to 224 sites, with the screened hybrid HSE06, r²SCAN with 1/ε∞ of exact exchange (DD-r²SCAN), the middle-range hybrid HISS and plain r²SCAN. Each has its own band edges and its own curves, along the line between the two charges' minima. A small v is a vacancy. These missed their lab check: half of 16 in HSE06 were 0.12 to 2.3 eV where the measured activation energy is under 0.09, so a high one doesn't show that the real capture is slow."], "members": [{"member": "(+2/+1)", "note": "It lies on site 1 of O's 4 kinds (1 Hf and 2 Zr at a mean 2.11 Å in the crystal). Its own record has further notes. DD-r²SCAN's and HISS's rest on an extended curve.", "DD-r²SCAN": 0.03, "HISS": 0.05}, {"member": "(+1/0)", "note": "It lies on site 1 of O's 4 kinds (1 Hf and 2 Zr at a mean 2.11 Å in the crystal)."}, {"member": "(0/-1)", "note": "It lies on site 1 of O's 4 kinds (1 Hf and 2 Zr at a mean 2.11 Å in the crystal). HSE06's is over 2.5."}, {"member": "(-1/-2)", "note": "It lies on site 1 of O's 4 kinds (1 Hf and 2 Zr at a mean 2.11 Å in the crystal). -2 is never the stable charge. HSE06's is over 2.5."}, {"member": "(-2/-3)", "note": "It lies on site 1 of O's 4 kinds (1 Hf and 2 Zr at a mean 2.11 Å in the crystal). -2 is never the stable charge. HSE06's is over 2.5."}]}]}